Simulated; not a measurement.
{"material": "amorphous Si₀.₇Ta₀.₃O₂.₁₅ on Ge", "family": "amorphous insulators on silicon, germanium and other cubic channels", "design": {"channel": "Ge", "host": "Si", "guest": "Ta", "share": 0.3, "nitrogen": 0}, "what": "one periodic stack of amorphous Si₀.₇Ta₀.₃O₂.₁₅ and Ge(001), with two interfaces", "formula": "Ta12Ge88O102Si28", "method": "A stack is periodic, with two abrupt interfaces on Ge(001), and has no native oxide, interlayer, hydrogen or fixed charge. The insulator has just enough extra anions to take the electrons of the faces' cut bonds. The insulator was melted and quenched between the faces by the learned potential PET-MAD, with every mass set to 25 u, under restraints that keep the channel whole, its back bonds free of anions, the anions apart and the film unpolarised. Then r²SCAN relaxed it for up to about eight steps at one k-point, with the channel's inner planes held, and lined up the two sides by the potentials at their atoms. The insulator's edges are medians over 6 cells of the glass alone, which PET-MAD quenched and r²SCAN relaxed. They are from PBE0 with 1/ε∞ of exact exchange, in one snapshot of PET-MAD's zero-point and 300 K vibrations. The channel's edges are HSE06's at r²SCAN's lattice, with the valence edge raised as spin–orbit coupling raises r²SCAN's. The code is our DFT code, but for the channel's lattice and spin–orbit shift and the glass's ε∞, which are VASP's.", "check_against_measurements": {"summary": "This method failed its check, against internal photoemission from one group on 12 channels and photoemission from seven groups on silicon. Between channels, a change in the insulator's conduction edge over the channel's valence edge was 0.68 eV off (root mean square), where 0.5 was allowed and predicting no change gives 0.70. A change of insulator was 0.69 eV off for electrons, against 0.64, and 0.87 for holes, against 0.92. Without silica, both were about twice as far off as predicting no change. Against internal photoemission, the conduction edges of insulators other than silica lay 0.5 eV too low on silicon, on average, and 0.5 eV too high on germanium. Barriers for holes were 0.7 eV too high on average, and Al₂O₃'s and HfO₂'s on silicon 0.9 to 2.3 eV too high. Nine of the alloy channels weren't compared, SiGe among them. The channel's gap, which the barrier for electrons subtracts, is unchecked, as are the density, the permittivity and the bonds.", "properties": {}}, "caveats": ["The potential feels no long-range field, and it sets where the ions near the interface end up, and so the interface's dipole. Melting eight pairs again in r²SCAN moved their mean barriers by up to 0.7 eV, and the standard errors leave that out.", "A stack has a gap if r²SCAN gives it over 0.3 eV at its one k-point. The others are averaged in, and the mean is unsound if they are the majority.", "By our own rule, a cell is partly crystallised if its cations' strongest Bragg peak is over half a perfect crystal's. Glassy ones have 0.15 to 0.4 of it, and some lie between.", "The hybrid's gaps of these glasses can miss those of real films by about 2 eV either way. Silica's is 9.9 eV against a measured 8.9 (Afanas'ev and Stesmans, 2000)."], "this_stack": {"electron_barrier_ev": 2.484, "hole_barrier_ev": 4.931, "r2scan_gap_at_one_k_point_ev": 0.773}, "mean_of_all_stacks": {"electron_barrier_ev": 2.737, "hole_barrier_ev": 4.68, "percent_with_a_gap": 90.0}, "partly_crystallised": false, "strongest_bragg_peak_of_the_cations": 0.286, "mean_atom_of_the_channel_faces": {"bonds_to_insulator_anions": 2.188, "bonds_to_insulator_cations": 0.0, "bonds_along_the_face": 0.0, "share_with_under_four_bonds": 0.0}, "largest_force_left_ev_angstrom": 0.132, "quench_ps": 13.8, "structure_from_learned_potential": {"lattice_angstrom": [[11.361, 0.0, 0.0], [0.0, 11.361, 0.0], [0.0, 0.0, 34.301]], "sites_fractional": [["Ge", 0.9886, 0.9907, 0.4079], ["Ge", 0.2649, 0.2821, 0.4144], ["Ge", 0.0476, 0.5386, 0.4127], ["Ge", 0.2495, 0.7476, 0.4123], ["Ge", 0.5516, 0.0229, 0.4157], ["Ge", 0.7487, 0.243, 0.4277], ["Ge", 0.4849, 0.478, 0.4136], ["Ge", 0.7818, 0.7845, 0.411], ["Ge", 0.1362, 0.3882, 0.3693], ["Ge", 0.3849, 0.1278, 0.3792], ["Ge", 0.1325, 0.8783, 0.3707], ["Ge", 0.3854, 0.6287, 0.3733], ["Ge", 0.6368, 0.3693, 0.3762], ["Ge", 0.874, 0.1415, 0.3731], ["Ge", 0.6375, 0.8832, 0.3697], ["Ge", 0.8848, 0.6295, 0.3748], ["Ge", 0.0055, 0.2565, 0.3317], ["Ge", 0.2593, 0.0073, 0.3333], ["Ge", 0.0042, 0.7527, 0.331], ["Ge", 0.2609, 0.5103, 0.3297], ["Ge", 0.5042, 0.2512, 0.3336], ["Ge", 0.7597, 0.0105, 0.33], ["Ge", 0.5065, 0.7547, 0.3321], ["Ge", 0.7544, 0.5014, 0.3341], ["Ge", 0.125, 0.125, 0.2898], ["Ge", 0.375, 0.375, 0.2898], ["Ge", 0.125, 0.625, 0.2898], ["Ge", 0.375, 0.875, 0.2898], ["Ge", 0.625, 0.125, 0.2898], ["Ge", 0.875, 0.375, 0.2898], ["Ge", 0.625, 0.625, 0.2898], ["Ge", 0.875, 0.875, 0.2898], ["Ge", 0.0, 0.0, 0.2484], ["Ge", 0.25, 0.25, 0.2484], ["Ge", 0.0, 0.5, 0.2484], ["Ge", 0.25, 0.75, 0.2484], ["Ge", 0.5, 0.0, 0.2484], ["Ge", 0.75, 0.25, 0.2484], ["Ge", 0.5, 0.5, 0.2484], ["Ge", 0.75, 0.75, 0.2484], ["Ge", 0.125, 0.375, 0.207], ["Ge", 0.375, 0.125, 0.207], ["Ge", 0.125, 0.875, 0.207], ["Ge", 0.375, 0.625, 0.207], ["Ge", 0.625, 0.375, 0.207], ["Ge", 0.875, 0.125, 0.207], ["Ge", 0.625, 0.875, 0.207], ["Ge", 0.875, 0.625, 0.207], ["Ge", 0.0, 0.25, 0.1656], ["Ge", 0.25, 0.0, 0.1656], ["Ge", 0.0, 0.75, 0.1656], ["Ge", 0.25, 0.5, 0.1656], ["Ge", 0.5, 0.25, 0.1656], ["Ge", 0.75, 0.0, 0.1656], ["Ge", 0.5, 0.75, 0.1656], ["Ge", 0.75, 0.5, 0.1656], ["Ge", 0.125, 0.125, 0.1242], ["Ge", 0.375, 0.375, 0.1242], ["Ge", 0.125, 0.625, 0.1242], ["Ge", 0.375, 0.875, 0.1242], ["Ge", 0.625, 0.125, 0.1242], ["Ge", 0.875, 0.375, 0.1242], ["Ge", 0.625, 0.625, 0.1242], ["Ge", 0.875, 0.875, 0.1242], ["Ge", 0.0011, 0.0048, 0.0796], ["Ge", 0.2381, 0.2629, 0.086], ["Ge", 0.0003, 0.4998, 0.0839], ["Ge", 0.2589, 0.7435, 0.0815], ["Ge", 0.4987, 0.0062, 0.0814], ["Ge", 0.7486, 0.2479, 0.081], ["Ge", 0.5023, 0.5007, 0.0818], ["Ge", 0.7393, 0.7592, 0.0827], ["Ge", 0.0973, 0.3539, 0.0419], ["Ge", 0.3703, 0.1502, 0.0474], ["Ge", 0.1456, 0.8836, 0.0427], ["Ge", 0.378, 0.6131, 0.0365], ["Ge", 0.6254, 0.3776, 0.0399], ["Ge", 0.8674, 0.1269, 0.0351], ["Ge", 0.6209, 0.8822, 0.0372], ["Ge", 0.869, 0.6304, 0.0473], ["Ge", 0.9447, 0.2619, 0.983], ["Ge", 0.2738, 0.0187, 0.0027], ["Ge", 0.015, 0.7419, 0.0114], ["Ge", 0.2242, 0.4835, 0.0017], ["Ge", 0.4618, 0.2897, 0.0012], ["Ge", 0.7403, 0.0005, 0.9881], ["Ge", 0.5071, 0.7469, 0.9944], ["Ge", 0.7802, 0.4839, 0.004], ["O", 0.8487, 0.6715, 0.7779], ["Ta", 0.9499, 0.3319, 0.586], ["Ta", 0.023, 0.3144, 0.4766], ["O", 0.8944, 0.2417, 0.453], ["O", 0.3335, 0.0241, 0.5105], ["Ta", 0.3027, 0.3768, 0.9147], ["Si", 0.4756, 0.4648, 0.8099], ["Si", 0.2555, 0.3176, 0.8298], ["O", 0.5357, 0.0613, 0.7579], ["O", 0.8494, 0.4672, 0.5666], ["O", 0.124, 0.0591, 0.7682], ["O", 0.7753, 0.4343, 0.7804], ["O", 0.4839, 0.5338, 0.7683], ["O", 0.7324, 0.9243, 0.5461], ["O", 0.3441, 0.3714, 0.9758], ["Ta", 0.6446, 0.4533, 0.4942], ["O", 0.3298, 0.8256, 0.448], ["Si", 0.5323, 0.1961, 0.7396], ["Ta", 0.084, 0.3644, 0.7536], ["O", 0.3125, 0.9281, 0.754], ["O", 0.4186, 0.9727, 0.829], ["O", 0.6356, 0.6689, 0.7317], ["Si", 0.053, 0.9998, 0.4954], ["O", 0.2927, 0.9282, 0.9034], ["Ta", 0.1971, 0.9126, 0.6506], ["Si", 0.0694, 0.0206, 0.8105], ["O", 0.2085, 0.7338, 0.9234], ["O", 0.722, 0.5838, 0.6239], ["O", 0.3046, 0.2567, 0.6465], ["Si", 0.8779, 0.0887, 0.9212], ["O", 0.4954, 0.5669, 0.8418], ["O", 0.9446, 0.8729, 0.5763], ["Si", 0.6726, 0.6176, 0.9349], ["O", 0.6256, 0.0171, 0.953], ["O", 0.4093, 0.2598, 0.7535], ["Ta", 0.8491, 0.8356, 0.7954], ["O", 0.7619, 0.2214, 0.8179], ["O", 0.7361, 0.77, 0.6708], ["O", 0.8928, 0.8823, 0.4278], ["O", 0.9194, 0.9983, 0.5108], ["O", 0.1729, 0.0102, 0.8417], ["Si", 0.2051, 0.0053, 0.7356], ["Si", 0.4546, 0.775, 0.6823], ["Ta", 0.3323, 0.2538, 0.7018], ["O", 0.3997, 0.0158, 0.9716], ["O", 0.8082, 0.0884, 0.8801], ["O", 0.2188, 0.9278, 0.5688], ["O", 0.6407, 0.7168, 0.9677], ["O", 0.7258, 0.5048, 0.9569], ["O", 0.1449, 0.9213, 0.7022], ["O", 0.9951, 0.4956, 0.7727], ["Si", 0.449, 0.6036, 0.8842], ["O", 0.509, 0.8772, 0.5388], ["O", 0.1488, 0.6423, 0.4326], ["O", 0.0895, 0.8071, 0.6313], ["O", 0.3432, 0.4172, 0.8132], ["O", 0.1978, 0.3612, 0.8704], ["O", 0.8737, 0.7682, 0.5131], ["O", 0.9276, 0.657, 0.6067], ["Si", 0.1893, 0.8131, 0.5387], ["O", 0.3749, 0.3795, 0.4318], ["Ta", 0.4086, 0.8862, 0.4942], ["O", 0.2176, 0.3673, 0.7174], ["O", 0.5515, 0.5796, 0.9151], ["Si", 0.2415, 0.0553, 0.5457], ["O", 0.1707, 0.4875, 0.9496], ["O", 0.0106, 0.3245, 0.5293], ["O", 0.0014, 0.896, 0.7957], ["O", 0.6763, 0.105, 0.4304], ["Ta", 0.3219, 0.0624, 0.8705], ["O", 0.0629, 0.0414, 0.4508], ["O", 0.4039, 0.7887, 0.9582], ["O", 0.1231, 0.0948, 0.5228], ["O", 0.9136, 0.4126, 0.9896], ["O", 0.1531, 0.0493, 0.9721], ["O", 0.4118, 0.7418, 0.883], ["Ta", 0.4562, 0.9327, 0.7799], ["Ta", 0.0902, 0.6357, 0.9382], ["O", 0.243, 0.1695, 0.9115], ["O", 0.1721, 0.2683, 0.457], ["O", 0.6529, 0.2591, 0.7513], ["Si", 0.66, 0.7058, 0.6357], ["O", 0.285, 0.154, 0.5756], ["O", 0.9856, 0.2627, 0.7358], ["O", 0.0809, 0.2618, 0.9565], ["O", 0.311, 0.7675, 0.5218], ["O", 0.1129, 0.8718, 0.5034], ["O", 0.4356, 0.3302, 0.896], ["O", 0.8648, 0.5416, 0.8394], ["Si", 0.632, 0.8264, 0.5543], ["O", 0.6564, 0.7096, 0.5282], ["O", 0.6418, 0.7951, 0.5998], ["O", 0.7755, 0.98, 0.8134], ["O", 0.5407, 0.5303, 0.4583], ["O", 0.4983, 0.2032, 0.6932], ["O", 0.4651, 0.0811, 0.8999], ["O", 0.682, 0.3096, 0.4699], ["Si", 0.8704, 0.648, 0.8708], ["O", 0.7609, 0.862, 0.7454], ["O", 0.1042, 0.2746, 0.6059], ["O", 0.7818, 0.5545, 0.4925], ["Si", 0.2161, 0.1979, 0.615], ["O", 0.5215, 0.9535, 0.4607], ["O", 0.3341, 0.5371, 0.9004], ["Si", 0.8246, 0.1022, 0.8335], ["O", 0.0099, 0.4663, 0.4577], ["Si", 0.6814, 0.7947, 0.7137], ["O", 0.919, 0.4351, 0.6327], ["O", 0.7155, 0.7454, 0.4553], ["Si", 0.867, 0.8932, 0.5369], ["O", 0.849, 0.2109, 0.9446], ["Si", 0.8492, 0.5353, 0.6081], ["Si", 0.7625, 0.6939, 0.4967], ["O", 0.3485, 0.849, 0.6604], ["Si", 0.6961, 0.3211, 0.7918], ["O", 0.9949, 0.6225, 0.8935], ["Si", 0.8695, 0.5358, 0.7919], ["O", 0.8579, 0.2124, 0.5895], ["O", 0.5511, 0.8632, 0.7045], ["O", 0.1799, 0.0657, 0.6343], ["O", 0.3238, 0.1944, 0.8361], ["O", 0.5249, 0.6916, 0.6522], ["Si", 0.1251, 0.1389, 0.9367], ["O", 0.0188, 0.0833, 0.9113], ["O", 0.85, 0.9791, 0.9511], ["O", 0.4053, 0.6941, 0.718], ["O", 0.521, 0.2155, 0.9613], ["O", 0.9646, 0.1083, 0.823], ["O", 0.1231, 0.6291, 0.998], ["Si", 0.0121, 0.7589, 0.5934], ["O", 0.5776, 0.3666, 0.8136], ["O", 0.2608, 0.1092, 0.7094], ["Si", 0.5008, 0.0823, 0.9457], ["O", 0.5741, 0.4343, 0.5383], ["O", 0.1141, 0.7182, 0.563], ["O", 0.5023, 0.7727, 0.7825], ["O", 0.977, 0.7411, 0.9604], ["O", 0.1501, 0.2977, 0.7984], ["Si", 0.5057, 0.6614, 0.751], ["O", 0.8615, 0.7715, 0.8467], ["O", 0.7657, 0.6577, 0.9021], ["Si", 0.3349, 0.8018, 0.9174]]}, "structure_after_r2scan": {"lattice_angstrom": [[11.361, 0.0, 0.0], [0.0, 11.361, 0.0], [0.0, 0.0, 34.301]], "sites_fractional": [["Ge", 0.9838, 0.9848, 0.4077], ["Ge", 0.2562, 0.2797, 0.4131], ["Ge", 0.0377, 0.5354, 0.4104], ["Ge", 0.2401, 0.741, 0.4104], ["Ge", 0.5379, 0.019, 0.4145], ["Ge", 0.7396, 0.2354, 0.4245], ["Ge", 0.4752, 0.4746, 0.4127], ["Ge", 0.7753, 0.7817, 0.4102], ["Ge", 0.1286, 0.3847, 0.3686], ["Ge", 0.3765, 0.1263, 0.3788], ["Ge", 0.1276, 0.8763, 0.3702], ["Ge", 0.3793, 0.6257, 0.3728], ["Ge", 0.6292, 0.3685, 0.3763], ["Ge", 0.8703, 0.1364, 0.3737], ["Ge", 0.6291, 0.8799, 0.37], ["Ge", 0.8768, 0.6278, 0.3739], ["Ge", 0.0004, 0.2514, 0.331], ["Ge", 0.2557, 0.0041, 0.3323], ["Ge", 0.0005, 0.7495, 0.3304], ["Ge", 0.2562, 0.5059, 0.3292], ["Ge", 0.5002, 0.2492, 0.3332], ["Ge", 0.7554, 0.0061, 0.3302], ["Ge", 0.5025, 0.7507, 0.3311], ["Ge", 0.7494, 0.4982, 0.3331], ["Ge", 0.125, 0.125, 0.2898], ["Ge", 0.375, 0.375, 0.2898], ["Ge", 0.125, 0.625, 0.2898], ["Ge", 0.375, 0.875, 0.2898], ["Ge", 0.625, 0.125, 0.2898], ["Ge", 0.875, 0.375, 0.2898], ["Ge", 0.625, 0.625, 0.2898], ["Ge", 0.875, 0.875, 0.2898], ["Ge", 0.0, 0.0, 0.2484], ["Ge", 0.25, 0.25, 0.2484], ["Ge", 0.0, 0.5, 0.2484], ["Ge", 0.25, 0.75, 0.2484], ["Ge", 0.5, 0.0, 0.2484], ["Ge", 0.75, 0.25, 0.2484], ["Ge", 0.5, 0.5, 0.2484], ["Ge", 0.75, 0.75, 0.2484], ["Ge", 0.125, 0.375, 0.207], ["Ge", 0.375, 0.125, 0.207], ["Ge", 0.125, 0.875, 0.207], ["Ge", 0.375, 0.625, 0.207], ["Ge", 0.625, 0.375, 0.207], ["Ge", 0.875, 0.125, 0.207], ["Ge", 0.625, 0.875, 0.207], ["Ge", 0.875, 0.625, 0.207], ["Ge", 0.0, 0.25, 0.1656], ["Ge", 0.25, 0.0, 0.1656], ["Ge", 0.0, 0.75, 0.1656], ["Ge", 0.25, 0.5, 0.1656], ["Ge", 0.5, 0.25, 0.1656], ["Ge", 0.75, 0.0, 0.1656], ["Ge", 0.5, 0.75, 0.1656], ["Ge", 0.75, 0.5, 0.1656], ["Ge", 0.125, 0.125, 0.1242], ["Ge", 0.375, 0.375, 0.1242], ["Ge", 0.125, 0.625, 0.1242], ["Ge", 0.375, 0.875, 0.1242], ["Ge", 0.625, 0.125, 0.1242], ["Ge", 0.875, 0.375, 0.1242], ["Ge", 0.625, 0.625, 0.1242], ["Ge", 0.875, 0.875, 0.1242], ["Ge", 0.9995, 0.0039, 0.0804], ["Ge", 0.2374, 0.2627, 0.0859], ["Ge", 0.0004, 0.4982, 0.0838], ["Ge", 0.2577, 0.7416, 0.0822], ["Ge", 0.4983, 0.0058, 0.0814], ["Ge", 0.7468, 0.2469, 0.0808], ["Ge", 0.5, 0.5007, 0.082], ["Ge", 0.7383, 0.7576, 0.0828], ["Ge", 0.0919, 0.3478, 0.0418], ["Ge", 0.365, 0.1452, 0.0469], ["Ge", 0.1421, 0.8796, 0.0435], ["Ge", 0.3684, 0.6056, 0.0365], ["Ge", 0.6199, 0.376, 0.0392], ["Ge", 0.8622, 0.1197, 0.0353], ["Ge", 0.6125, 0.8743, 0.0366], ["Ge", 0.8667, 0.6271, 0.047], ["Ge", 0.9427, 0.2534, 0.9849], ["Ge", 0.2677, 0.0118, 0.0028], ["Ge", 0.0146, 0.738, 0.0127], ["Ge", 0.2153, 0.4759, 0.0021], ["Ge", 0.4549, 0.2829, 0.0007], ["Ge", 0.7312, 0.9915, 0.9884], ["Ge", 0.4895, 0.7412, 0.9954], ["Ge", 0.7778, 0.4803, 0.004], ["O", 0.8391, 0.6618, 0.7778], ["Ta", 0.9399, 0.3273, 0.5839], ["Ta", 0.0132, 0.3149, 0.4751], ["O", 0.8855, 0.2411, 0.4527], ["O", 0.3223, 0.0123, 0.513], ["Ta", 0.287, 0.3641, 0.9152], ["Si", 0.4682, 0.4574, 0.8104], ["Si", 0.2484, 0.3061, 0.8298], ["O", 0.5256, 0.0584, 0.7569], ["O", 0.8421, 0.4678, 0.5662], ["O", 0.107, 0.0503, 0.7677], ["O", 0.7741, 0.4226, 0.7798], ["O", 0.4702, 0.5313, 0.7696], ["O", 0.7212, 0.9073, 0.5425], ["O", 0.334, 0.3626, 0.9755], ["Ta", 0.6344, 0.4431, 0.4914], ["O", 0.3134, 0.8126, 0.4493], ["Si", 0.5249, 0.1928, 0.738], ["Ta", 0.0818, 0.3652, 0.754], ["O", 0.3026, 0.9305, 0.7534], ["O", 0.4111, 0.9652, 0.8284], ["O", 0.6221, 0.6614, 0.7307], ["Si", 0.0435, 0.9916, 0.496], ["O", 0.286, 0.9129, 0.9015], ["Ta", 0.1857, 0.9102, 0.6488], ["Si", 0.0584, 0.0098, 0.8105], ["O", 0.1953, 0.7177, 0.919], ["O", 0.7092, 0.5727, 0.625], ["O", 0.293, 0.2581, 0.6462], ["Si", 0.8686, 0.0802, 0.922], ["O", 0.4906, 0.554, 0.844], ["O", 0.9287, 0.8635, 0.5754], ["Si", 0.6551, 0.6098, 0.9349], ["O", 0.6168, 0.0101, 0.9534], ["O", 0.4062, 0.2625, 0.7525], ["Ta", 0.8383, 0.8263, 0.7955], ["O", 0.7516, 0.2103, 0.817], ["O", 0.7235, 0.763, 0.67], ["O", 0.8874, 0.877, 0.4274], ["O", 0.9081, 0.9871, 0.5094], ["O", 0.164, 0.9993, 0.8409], ["Si", 0.193, 0.0052, 0.735], ["Si", 0.4424, 0.7694, 0.6813], ["Ta", 0.3241, 0.2556, 0.7013], ["O", 0.3918, 0.008, 0.9709], ["O", 0.7979, 0.0827, 0.8808], ["O", 0.2059, 0.9214, 0.5722], ["O", 0.6159, 0.7126, 0.9651], ["O", 0.7332, 0.5131, 0.9565], ["O", 0.1373, 0.9218, 0.7009], ["O", 0.9926, 0.4923, 0.7761], ["Si", 0.4405, 0.5854, 0.8866], ["O", 0.501, 0.8541, 0.5359], ["O", 0.1382, 0.6383, 0.4306], ["O", 0.0697, 0.8088, 0.6328], ["O", 0.337, 0.4073, 0.8146], ["O", 0.1857, 0.3468, 0.8699], ["O", 0.8689, 0.7532, 0.5117], ["O", 0.9142, 0.6521, 0.6097], ["Si", 0.1778, 0.8056, 0.5412], ["O", 0.3649, 0.377, 0.4309], ["Ta", 0.3951, 0.8757, 0.4935], ["O", 0.216, 0.3741, 0.7182], ["O", 0.5361, 0.5497, 0.9191], ["Si", 0.23, 0.0475, 0.5471], ["O", 0.16, 0.4798, 0.95], ["O", 0.0018, 0.3243, 0.5285], ["O", 0.9911, 0.8845, 0.7964], ["O", 0.6647, 0.0974, 0.4282], ["Ta", 0.3134, 0.0505, 0.8703], ["O", 0.0588, 0.0305, 0.4515], ["O", 0.3741, 0.779, 0.962], ["O", 0.1107, 0.0856, 0.5246], ["O", 0.9069, 0.4044, 0.9886], ["O", 0.1466, 0.033, 0.971], ["O", 0.4122, 0.7256, 0.8878], ["Ta", 0.4467, 0.9297, 0.7789], ["Ta", 0.0767, 0.6272, 0.9385], ["O", 0.2319, 0.1545, 0.9104], ["O", 0.1597, 0.2636, 0.4551], ["O", 0.6473, 0.2532, 0.7497], ["Si", 0.6487, 0.697, 0.635], ["O", 0.2741, 0.1489, 0.5762], ["O", 0.9845, 0.2656, 0.7346], ["O", 0.0772, 0.2486, 0.9566], ["O", 0.2983, 0.7605, 0.5242], ["O", 0.1013, 0.8639, 0.5062], ["O", 0.4199, 0.3159, 0.8972], ["O", 0.8486, 0.5333, 0.84], ["Si", 0.6244, 0.8071, 0.5517], ["O", 0.6541, 0.689, 0.5271], ["O", 0.6344, 0.781, 0.5977], ["O", 0.7651, 0.9703, 0.8138], ["O", 0.5261, 0.5262, 0.4585], ["O", 0.487, 0.1965, 0.6921], ["O", 0.4557, 0.0714, 0.8997], ["O", 0.668, 0.3002, 0.4669], ["Si", 0.8484, 0.6398, 0.8716], ["O", 0.7498, 0.852, 0.7451], ["O", 0.0932, 0.2721, 0.6052], ["O", 0.7756, 0.5403, 0.488], ["Si", 0.2055, 0.1964, 0.615], ["O", 0.5006, 0.9522, 0.4597], ["O", 0.3198, 0.5222, 0.8989], ["Si", 0.8143, 0.0925, 0.8341], ["O", 0.9997, 0.4657, 0.4558], ["Si", 0.6696, 0.7873, 0.713], ["O", 0.9063, 0.4256, 0.6321], ["O", 0.7095, 0.7393, 0.4547], ["Si", 0.8571, 0.8794, 0.5345], ["O", 0.8456, 0.2014, 0.9461], ["Si", 0.8378, 0.5286, 0.6087], ["Si", 0.7582, 0.6789, 0.4944], ["O", 0.3362, 0.8431, 0.6595], ["Si", 0.6903, 0.3121, 0.7906], ["O", 0.966, 0.6128, 0.8973], ["Si", 0.8624, 0.5277, 0.7928], ["O", 0.8488, 0.207, 0.5862], ["O", 0.5393, 0.8564, 0.7038], ["O", 0.1706, 0.0661, 0.6355], ["O", 0.3162, 0.1827, 0.8354], ["O", 0.5128, 0.6865, 0.6511], ["Si", 0.1158, 0.1244, 0.9365], ["O", 0.0088, 0.0706, 0.9113], ["O", 0.8391, 0.9693, 0.951], ["O", 0.3933, 0.6866, 0.7168], ["O", 0.513, 0.2086, 0.9607], ["O", 0.9543, 0.0976, 0.8237], ["O", 0.1171, 0.6221, 0.9972], ["Si", 0.9968, 0.7539, 0.595], ["O", 0.5724, 0.3611, 0.8118], ["O", 0.2454, 0.1166, 0.7116], ["Si", 0.493, 0.0749, 0.9456], ["O", 0.5722, 0.4201, 0.5368], ["O", 0.1023, 0.7117, 0.5661], ["O", 0.4898, 0.7687, 0.7813], ["O", 0.9775, 0.7434, 0.9619], ["O", 0.1458, 0.2881, 0.7972], ["Si", 0.4926, 0.6565, 0.7505], ["O", 0.8483, 0.7626, 0.8466], ["O", 0.7321, 0.6531, 0.8979], ["Si", 0.322, 0.7872, 0.9183]]}, "definitions": "The barrier for holes is the channel's valence edge less the insulator's, and that for electrons is the insulator's conduction edge less the channel's. By our own rule, the glass's valence edge passes over one filled level for every 20 anions, which in oxides usually puts it 0.2 to 0.7 eV under the highest, and with nitrogen can put it further. Its conduction edge passes over up to as many empty levels that are spread over fewer than ten atoms.", "run_times": ["r²SCAN and HSE06 on the channel's crystal in our DFT code (8 atoms): 44 s on 16 vCPUs (Intel Xeon).", "melt, quench and vibrations of the glass with PET-MAD, 6 runs (107 atoms): 2,480 to 3,565 s each on 4 vCPUs (AMD EPYC).", "r²SCAN relaxation of the glass in our DFT code, 6 runs (107 atoms): 156 to 542 s each on 16 vCPUs (Intel Xeon).", "levels of the glass in our DFT code, once with HSE06 and twice with dielectric-dependent PBE0, 6 runs (107 atoms): 221 to 719 s each on 16 vCPUs (AMD EPYC, Intel Xeon).", "melt and quench of the insulator on the channel with PET-MAD, 10 runs (230 atoms): 543 to 1,361 s each on 16 vCPUs (AMD EPYC, Intel Xeon).", "r²SCAN relaxation of the stack in our DFT code, 10 runs (230 atoms): 227 to 600 s each on 16 vCPUs (AMD EPYC, Intel Xeon)."]}